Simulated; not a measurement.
{"formula": "Tm3Co11B4", "space_group": "P6/mmm", "property": "magnetic ground state among collinear orders", "method": {"name": "r²SCAN", "program": "our DFT code", "known_error": "On metals of V to Ni other than oxides and halides in our tests, it told rightly whether a magnet has a net moment or is an antiferromagnet in 82 of 96, made strong magnets' net moments 14% too large on average, and gave moments to 13 of 22 that have no magnetic order. Its competing phases and elements may have used any of our builds. Put on one zero, their energies agreed within 0.13 meV per atom in nine of ten, but about one magnetic run in fifty ended in another state."}, "notes": ["The moments are spins alone, and a site's is that within a sphere whose radius is about 0.4 of its atom's shortest bond.", "A label such as Tm1 counts that element's sites, in the structure's order.", "Moments that are too large can reverse the polarisation's sign, as they do in iron.", "Tm is calculated as trivalent, with its 4f electrons held in the core, so their moment and levels are left out. Its PAW file is pslibrary's, regenerated with an added f projector that was set by agreement with VASP.", "r²SCAN puts the magnetic metals Cr, Fe and Co too low in energy beside many of their compounds, so one that has been made can seem unstable, most of all where that element is among its competing phases.", "In our tests r²SCAN made most magnetic metals' net moments too large, a few by over half. A weak moment can be several times too large, and even a large one may not be real."], "caution": "Some of these results are doubtful; see the notes after them.", "structure": {"cell": {"a": 4.984, "c": 9.667}, "sites": [["Tm", "1a", 0, 0, 0], ["Tm", "2e", 0, 0, 0.3448], ["Co", "2c", "1/3", "2/3", 0], ["Co", "3g", 0.5, 0, 0.5], ["Co", "6i", 0.5, 0, 0.1995], ["B", "4h", "1/3", "2/3", 0.3518]], "relaxed_in": "r²SCAN", "starting_structure": "a calculated one from the Materials Project"}, "values": {"magnetic_order_without_4f_moments": "ferromagnetic", "kind_of_order_is_decided_in_this_method": false, "net_moment_without_4f_moments_μB_per_formula_unit": 10.47, "magnetisation_without_4f_moments_T": 0.59, "site_moments_without_4f_moments_μB": {"Tm1": -0.19, "Tm2": -0.11, "Co1": 1.92, "Co2": 0.13, "Co3": [1.39, 1.32], "B": -0.03}, "spin_polarisation_at_fermi_level_percent_without_4f_moments": -34, "list_of_orders": [{"order": "parallel spins", "energy_meV_per_magnetic_atom": 0}, {"order": "spins opposed in none of the Co1–Co3 pairs at 2.41 Å, none of the Co1–Co1 pairs at 2.85 Å and 1/7 of the Co3–Co3 pairs at 5.79 Å", "energy_meV_per_magnetic_atom": 3.1}, {"order": "spins opposed in 1/6 of the Co1–Co3 pairs at 2.41 Å, none of the Co1–Co1 pairs at 2.85 Å and 4/7 of the Co3–Co3 pairs at 5.79 Å", "energy_meV_per_magnetic_atom": 69}]}, "ground_state": {"method": "r²SCAN", "program": "our DFT code", "energy_above_hull_meV_per_atom": 26}, "notes_on_the_results": {"notes": ["By their coarse meshes of k-points, the list's energies can be several meV off.", "The polarisation is averaged over about 0.1 eV, and is negative since it favours the minority spin.", "The magnetic order is undecided, since the lowest states are too close to rank with confidence. One of them has opposed spins and no net moment, and the values are for another.", "This is the lowest state found from 51 collinear starts. The list's distances and energies, per magnetic atom, are from rougher runs with fewer k-points, on the structure relaxed from parallel spins. With the two compared states relaxed and with the full k-points, the best other state lies 3.3 meV per magnetic atom higher. The list leaves out further states, from +77 up. The atoms that count as magnetic here are 8/11 of the Co.", "In its magnetic order, a distortion strains the crystal by up to 0.3% and shifts atoms by up to 0.03 Å, which is averaged out in the structure that is given.", "The search for the ground state has two passes, and its times and messages cover both. That descent is used where it ends clearly lower. The competing phases had no such descent, so a magnetic one may have a lower state too, which would raise the crystal against it. Other runs, those with parallel spins too, may have ended in higher fillings of the orbitals with no warning, so the differences between the magnetic orders can be off either way.", "The filling of the orbitals can lower the symmetry, and so split sites and k-points that would be equivalent. The space group, polarity and names of k-points here are those of the structure with any slight distortion averaged out. To within 0.01 Å, the relaxed atoms themselves have the space group Cmmm."]}}